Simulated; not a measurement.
{"formula": "RbLuCdSe3", "space_group": "Cmcm", "property": "electric field gradients and quadrupole couplings", "method": {"name": "r²SCAN+rVV10", "program": "dft", "known_error": "In our tests on 74 crystals, 83 quadrupole couplings of various elements lay typically 10% from the measured ones, and within 25% four times in five, though small ones can be far off."}, "notes": ["The gradients are for atoms at rest. Vzz is the tensor's principal value of largest size. A coupling is the size of eQVzz/h, for the isotope's tabulated quadrupole moment Q (Stone, IAEA, INDC(NDS)-0833, 2021). A site's number counts its element's sites in the structure's order.", "Spin–orbit coupling is left out, which can move the gradients at and beside Lu. In our tests it moved some heavy elements' by next to nothing, and Bi's in Bi₂Se₃ by over half.", "The remaining notes are on the crystal's structure and ground state.", "The gap in r²SCAN+rVV10 is typically 20 to 30% too narrow, by our tests."], "values": {"sites": {"Rb": {"Vzz_1e21_V_per_m2": 1.85, "asymmetry": 0.43, "Vzz_axis": "along a", "isotope": "87Rb", "quadrupole_coupling_size_MHz": 5.97, "highest_NQR_line_MHz": 3.07}, "Lu": {"Vzz_1e21_V_per_m2": 11.4, "asymmetry": 0.22, "isotope": "175Lu", "quadrupole_coupling_size_MHz": 959, "highest_NQR_line_MHz": 204}, "Cd": {"Vzz_1e21_V_per_m2": -6.9, "asymmetry": 0.22}, "Se1": {"Vzz_1e21_V_per_m2": -6.02, "asymmetry": 0.65}, "Se2": {"Vzz_1e21_V_per_m2": 15.4, "asymmetry": 0.22}}}, "structure": {"cell": {"a": 4.167, "b": 15.123, "c": 10.91}, "sites": [["Rb", "4c", 0, 0.2552, 0.25], ["Lu", "4a", 0, 0, 0], ["Cd", "4c", 0, 0.5433, 0.25], ["Se", "4c", 0, 0.9352, 0.25], ["Se", "8f", 0, 0.3752, 0.5423]], "relaxed_in": "r²SCAN+rVV10", "starting_structure": "a calculated one from the Open Quantum Materials Database"}, "ground_state": {"method": "r²SCAN+rVV10", "program": "dft", "energy_above_hull_meV_per_atom": 30, "magnetic_order": "none"}, "run_times": {"this_property": ["r²SCAN+rVV10 single point with electric field gradients (12 atoms, 120 k-points): 36 s on 4 vCPUs (Intel Xeon)."]}}